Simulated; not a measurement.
{"conductor": "NiSi (MnP type)", "space_group": "Pnma", "boundary": "(011) twin boundary", "disorientation_deg": 62, "guest": "Ru in place of Si", "series": ["The resistance that guests add to the (011) twin boundary of NiSi (MnP type)", "The resistance that Ru adds to conductors' grain boundaries"], "method": "Landauer transmission at zero bias between two semi-infinite perfect crystals, from plane-wave PAW DFT in our DFT code, in r²SCAN, PBEsol and LAK (the meta-GGA of Lebeda, Aschebrock and Kümmel), all on one structure. The junction's potential comes from a slab of 140 atoms, with about 15 Å or more of each crystal, k-points that span 38 Å or more, a Gaussian smearing of 0.1 eV and no search for lower electronic states. Each crystal's potential comes from a bulk run of its own. The plane waves fade out smoothly around 480 eV in r²SCAN, 360 eV in PBEsol and 570 eV in LAK. The conductance per area, G, is averaged over the electrons' energies at 300 K, with the atoms at rest, and is summed over 963 inequivalent k-points in r²SCAN, which the program refined. With G₁ and G₂ the perfect crystals' ballistic conductances, the specific resistance is 1/G − (1/G₁ + 1/G₂)/2, a formula that takes the arriving electrons' directions to be randomised. 1 fΩ m² is 10⁻¹⁵ Ω m². Those sizes and methods are of the cell with 3.01 guests per nm². The clean boundary has the same cutoffs, in its own repeat.", "structure_found_by": "The clean boundary is flat, ordered and at 0 K. 854 trials on interatomic potentials, ranked by the learned potential PET-MAD, proposed its forms, at the crystal's own composition. r²SCAN relaxed the best in a periodic bicrystal, whose boundaries are about 14 Å apart, and this is the lowest that ended soundly, or the simplest that ties with it. It was then set between two perfect crystals at r²SCAN's lattice, which were held at the offset of that bicrystal's grains, and r²SCAN relaxed the 20 Å between them again, in a slab with about 7 Å or more of each. At 1.51 guests per nm², a learned potential proposed the guest's sites, r²SCAN relaxed 11 of them, and the lowest sound one was taken. Each denser cell starts from that site in a smaller repeat, with no new search, so it needn't be the lowest form at its coverage, and whether it would form wasn't calculated. Every cell was relaxed as a bicrystal with guests at one of its two boundaries, whose grains could part and slide, and then between perfect crystals as the clean one was. The guests are an ordered array, and not a random one. The dilute guest had no moment over 0.1 μB, so no cell has spin.", "tests": "On 15 ordered grain boundaries in 11 conductors, 25 Å of each crystal in the slab changed the resistance by at most 0.5%. Relaxing a region about 10 Å thicker around each of those boundaries changed its resistance by at most 2%. As a second code, SIESTA with TBtrans repeated 200 of our smaller ordered boundaries in PBEsol, on the same structures and by the same formula. Of those, 95 had a guest, and 183 were drawn at random. It gave no result on 2 more. Our DFT code's whole resistance differed from SIESTA's by a median 1.3%, and by at most 20%. In seven null tests, in which the guest was the host's own atom in a shaken supercell, the resistance came within 1.5% of the clean boundary's, and our margin for a real change is twice that. Without the refined run, what the guests add in the main method moved by a median 0.2% of the clean boundary's resistance, and by at most 3%, in 51 cells of 19 cases. A null test at copper's coherent twin was then 3.6% off, so without that run the margin is 7% at a boundary that reflects under a tenth.", "lab_check": "We found no usable measurement of what a known amount of an impurity adds to a boundary's resistance. On elemental metals' clean boundaries this method missed its lab check, as in earlier studies, since real polycrystals resisted up to several times as much.", "the_dilute_site": {"about": "In r²SCAN, PBEsol and RPBE, on r²SCAN's structures, scaled to each method's lattice, at a fixed length and at 0 K. A negative energy favours the boundary over the guest's lowest such site in the bulk. In 20 tests, twice the area moved such an energy by about 0.04 eV on average (3 to 6% of the mean size), and by 0.2 eV at most. The lab check above isn't of these energies.", "sort": "in place of Si", "distance_from_the_boundary's_plane_A": 1.26, "segregation_energy_eV": {"r²SCAN": -0.2, "PBEsol": -0.15, "RPBE": -0.16}}, "by_coverage": [{"guests_per_nm2": 1.51, "guests'_spacing_along_their_rows_and_between_those_A": [8.3, 8.0], "doubts": ["Some of these results are doubtful; see the notes after them."], "results": {"r²SCAN": {"specific_resistance_fOhm_m2": 2.5, "conductance_per_fOhm_m2": 0.2341, "perfect_crystal's_ballistic_conductance_per_fOhm_m2": 0.563, "percent_of_channels_reflected": 58.4, "program's_estimate_of_the_k_sum's_error_in_the_conductance_percent": 0.7}, "PBEsol": {"specific_resistance_fOhm_m2": 2.4, "conductance_per_fOhm_m2": 0.2408, "perfect_crystal's_ballistic_conductance_per_fOhm_m2": 0.57, "percent_of_channels_reflected": 57.8, "program's_estimate_of_the_k_sum's_error_in_the_conductance_percent": 0.7}, "LAK": {"specific_resistance_fOhm_m2": 2.58, "conductance_per_fOhm_m2": 0.2287, "perfect_crystal's_ballistic_conductance_per_fOhm_m2": 0.559, "percent_of_channels_reflected": 59.1, "program's_estimate_of_the_k_sum's_error_in_the_conductance_percent": 0.7}}, "clean_boundary's_specific_resistance_fOhm_m2": {"r²SCAN": 1.84, "PBEsol": 1.78, "LAK": 1.89}, "added_resistance_fOhm_m2": {"r²SCAN": 0.66, "PBEsol": 0.62, "LAK": 0.7}, "added_as_percent_of_the_clean": {"r²SCAN": 36, "PBEsol": 35, "LAK": 37}, "agreement": "All 3 methods with a value have it raise the resistance, by 35% to 37%.", "in_r²SCAN": {"guest's_neighbours_within_1.25_times_its_shortest_bonds_A": {"Ni": [2.46, 2.54, 2.57, 2.65, 2.75, 2.87, 2.96], "Si": [2.46, 2.48, 2.55, 2.74, 2.88, 2.91]}, "widening_over_the_clean_boundary_A": 0.07, "grains'_slide_from_the_start_A": 0.3, "largest_change_in_a_distance_under_3.5_A_from_the_start_A": 0.11, "guest's_Bader_charge_e": -0.35}, "notes_on_the_results": {"doubts": ["In r²SCAN and PBEsol and LAK this cell or the clean one lacks the second, refined self-consistent run, so their difference is less sure."]}}, {"guests_per_nm2": 3.01, "guests'_spacing_along_their_rows_and_between_those_A": [5.1, 6.5], "doubts": ["Some of these results are doubtful; see the notes after them."], "results": {"r²SCAN": {"specific_resistance_fOhm_m2": 2.64, "conductance_per_fOhm_m2": 0.2266, "perfect_crystal's_ballistic_conductance_per_fOhm_m2": 0.563, "percent_of_channels_reflected": 59.8, "program's_estimate_of_the_k_sum's_error_in_the_conductance_percent": 0.6}, "PBEsol": {"specific_resistance_fOhm_m2": 2.55, "conductance_per_fOhm_m2": 0.2325, "perfect_crystal's_ballistic_conductance_per_fOhm_m2": 0.57, "percent_of_channels_reflected": 59.2, "program's_estimate_of_the_k_sum's_error_in_the_conductance_percent": 0.6}, "LAK": {"specific_resistance_fOhm_m2": 2.74, "conductance_per_fOhm_m2": 0.2207, "perfect_crystal's_ballistic_conductance_per_fOhm_m2": 0.56, "percent_of_channels_reflected": 60.6, "program's_estimate_of_the_k_sum's_error_in_the_conductance_percent": 0.7}}, "clean_boundary's_specific_resistance_fOhm_m2": {"r²SCAN": 1.84, "PBEsol": 1.78, "LAK": 1.89}, "added_resistance_fOhm_m2": {"r²SCAN": 0.8, "PBEsol": 0.77, "LAK": 0.86}, "added_as_percent_of_the_clean": {"r²SCAN": 44, "PBEsol": 43, "LAK": 46}, "agreement": "All 3 methods with a value have it raise the resistance, by 43% to 46%.", "in_r²SCAN": {"guest's_neighbours_within_1.25_times_its_shortest_bonds_A": {"Si": [2.41, 2.51, 2.54, 2.62, 2.77], "Ni": [2.5, 2.56, 2.63, 2.67, 2.71, 2.8, 2.85, 2.88]}, "widening_over_the_clean_boundary_A": 0.1, "grains'_slide_from_the_start_A": 1.56, "largest_change_in_a_distance_under_3.5_A_from_the_start_A": 1.23, "guest's_Bader_charge_e": -0.36}, "notes_on_the_results": {"doubts": ["From its start at the searched site the grains slid by 1.6 Å, and neighbours' distances changed by up to 1.2 Å. So the boundary has changed its form, and the added resistance includes that.", "In r²SCAN and PBEsol and LAK this cell or the clean one lacks the second, refined self-consistent run, so their difference is less sure."]}}], "the_boundary": {"about": "In r²SCAN, for the clean boundary in the periodic bicrystal. A bond joins unlike atoms within 2.94 Å. An atom is disturbed if its neighbours lie, as a root mean square, over a tenth of the shortest bond from their places in either grain.", "lattice_constants_A": [5.111, 3.345, 5.569], "energy_J_m2": 0.279, "excess_volume_A3_per_A2": 0.04, "repeat's_area_A2": 33.2, "the_boundary's_plane_is": "a glide plane", "disturbed_atoms_per_nm2": 12.0, "net_bonds_missing_per_nm2": 0.0, "shortest_distances_A": {"bicrystal": {"Ni–Ni": 2.6, "Ni–Si": 2.22, "Si–Si": 2.59}, "bulk": {"Ni–Ni": 2.64, "Ni–Si": 2.26, "Si–Si": 2.65}}}, "structure_at_3.01_guests_per_nm2": {"guest's_place_among_the_atoms_between_counted_from_0": 24, "repeat_in_the_plane_A": [[5.111, 0.0, 0.0], [0.0, 6.4961, 0.0]], "lower_crystal": {"fills_the_heights_below_A": 4.31, "vectors_A": [[5.111, 0.0, 0.0], [0.0, 6.4961, 0.0], [0.0, 1.7221, 2.8673]], "atoms_A": [["Ni", -1.271, -0.624, 5.568], ["Ni", 1.206, 2.624, 5.568], ["Ni", 3.761, 2.041, 5.919], ["Ni", 1.284, -1.207, 5.919], ["Si", -0.397, 2.267, 3.832], ["Si", 0.331, 0.741, 6.699], ["Si", 2.887, -0.85, 7.655], ["Si", 2.159, 0.676, 4.788]]}, "atoms_between_A": [["Si", 2.885, 3.907, 4.79], ["Si", 2.156, 0.653, 4.791], ["Ni", 3.84, 5.852, 5.575], ["Ni", 1.208, 2.601, 5.569], ["Ni", 3.76, 2.015, 5.914], ["Ni", 1.285, 5.269, 5.911], ["Si", 0.325, 0.714, 6.716], ["Si", 4.717, 3.964, 6.688], ["Si", 2.157, 2.348, 7.66], ["Si", 2.889, 5.611, 7.663], ["Ni", 1.206, 4.312, 8.412], ["Ni", 3.833, 1.042, 8.472], ["Ni", 3.759, 3.716, 8.769], ["Ni", 1.29, 0.477, 8.776], ["Si", 0.313, 2.419, 9.523], ["Si", 4.722, 5.646, 9.613], ["Si", 2.191, 4.025, 10.506], ["Si", 2.921, 0.745, 10.6], ["Ni", 1.194, 5.948, 11.222], ["Ni", 3.861, 2.717, 11.342], ["Ni", 1.249, 2.141, 11.496], ["Ni", 3.772, 5.316, 11.706], ["Si", 0.488, 4.135, 12.463], ["Si", 4.999, 0.706, 12.667], ["Ru", 2.625, 0.798, 13.091], ["Si", 3.184, 3.256, 13.44], ["Ni", 1.8, 4.836, 14.274], ["Ni", 4.344, 5.458, 14.317], ["Ni", 4.404, 1.648, 14.722], ["Ni", 1.87, 2.358, 15.073], ["Si", 1.058, 0.298, 15.129], ["Si", 0.134, 3.703, 15.437], ["Si", 2.888, 5.437, 16.237], ["Si", 3.509, 2.286, 16.624], ["Ni", 4.478, 0.292, 17.149], ["Ni", 1.792, 3.604, 17.229], ["Ni", 1.884, 0.864, 17.372], ["Ni", 4.382, 4.167, 17.58], ["Si", 0.965, 5.488, 18.281], ["Si", 0.263, 2.183, 18.311], ["Si", 3.467, 0.581, 19.189], ["Si", 2.768, 3.869, 19.279], ["Ni", 4.459, 5.163, 20.036], ["Ni", 1.833, 1.904, 20.035], ["Ni", 4.382, 2.478, 20.384], ["Ni", 1.903, 5.745, 20.39], ["Si", 0.218, 0.54, 21.149], ["Si", 0.941, 3.797, 21.162], ["Si", 2.774, 2.155, 22.122], ["Si", 3.504, 5.405, 22.118], ["Ni", 1.823, 0.206, 22.903], ["Ni", 4.456, 3.458, 22.902], ["Ni", 1.9, 4.04, 23.247], ["Ni", 4.38, 0.798, 23.234], ["Si", 0.218, 5.346, 24.026], ["Si", 0.949, 2.093, 24.027]], "upper_crystal": {"fills_the_heights_above_A": 24.507, "vectors_A": [[-5.111, 0.0, 0.0], [0.0, -6.4961, 0.0], [0.0, -1.7221, 2.8673]], "atoms_A": [["Ni", 1.824, 6.726, 22.898], ["Ni", -0.653, 3.478, 22.898], ["Ni", -3.209, 4.061, 23.248], ["Ni", -0.732, 7.309, 23.248], ["Si", 0.949, 3.835, 21.162], ["Si", 0.221, 5.361, 24.029], ["Si", -2.334, 6.952, 24.984], ["Si", -1.606, 5.426, 22.117]]}}, "run_times": ["r²SCAN relaxation between two leads, in our DFT code (96 atoms): 15 s on one H200.", "r²SCAN relaxation of a bicrystal and its third vector, in our DFT code, 4 runs (80 to 160 atoms): 22 to 254 s each on 32 vCPUs (AMD EPYC, Intel Xeon).", "r²SCAN relaxation between two leads, in our DFT code, 2 runs (96 to 192 atoms): 178 to 600 s each on 32 vCPUs (Intel Xeon).", "r²SCAN transmission in our DFT code, 3 runs (140 to 280 atoms): 1,315 to 3,303 s each on 32 vCPUs (AMD EPYC, Intel Xeon).", "PBEsol transmission in our DFT code, 3 runs (140 to 280 atoms): 1,223 to 13,856 s each on 32 vCPUs (AMD EPYC, AMD EPYC 9755, Intel Xeon).", "LAK transmission in our DFT code, in which at least one calculation stopped for want of memory (280 atoms): 910 s on 32 vCPUs (Intel Xeon).", "LAK transmission in our DFT code, 2 runs (140 to 280 atoms): 76 to 318 s each on one H100.", "LAK transmission in our DFT code (140 atoms): 1,848 s on 32 vCPUs (AMD EPYC)."]}